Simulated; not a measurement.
{"formula": "NaEu(SO4)2", "space_group": "P2_1/m", "property": "electric field gradients and quadrupole couplings", "method": {"name": "r²SCAN", "program": "dft", "known_error": "In our tests on 74 crystals, none a known magnet or with a U, 83 quadrupole couplings lay typically 10% from the measured ones, but small ones can be far off, and in four salts with nearly degenerate d orbitals Fe's Mössbauer splittings were mostly 1.6 to 3 times too large."}, "notes": ["The gradients are for atoms at rest. Vzz is the tensor's principal value of largest size. A coupling is the size of eQVzz/h, for the isotope's tabulated quadrupole moment Q (Stone, IAEA, INDC(NDS)-0833, 2021). A site's number counts its element's sites in the structure's order.", "Spin–orbit coupling is left out, which can move the gradients at and beside Eu. In our tests it moved some heavy elements' by next to nothing, and Bi's in Bi₂Se₃ by over half.", "The gradients are those of the magnetic state, whose order, uneven filling of the orbitals or slight distortion can give a site a gradient or an asymmetry that the structure's symmetry forbids. Where it makes a site's atoms differ, the largest is given. An NQR line leaves out the hyperfine field of that order, which would split it.", "The remaining notes are on the crystal's structure and ground state.", "r²SCAN puts Eu's filled 4f levels too high, which narrows the gap of a compound of divalent Eu or closes it, and its volume can be 5% too small. It also binds trivalent Eu too weakly, by about 0.6 eV for each Eu atom beyond its usual error, in our test against measurement.", "Beside the open 4f shell of trivalent Ce, Eu or Yb, the gap in r²SCAN usually opens at the 4f levels, and was 4 to 8 times too narrow in our tests on five oxides.", "r²SCAN can choose the wrong magnetic order, or give one to a crystal that really has none."], "caution": "Some of these results are doubtful; see the notes after them.", "values": {"sites": {"Na": {"Vzz_1e21_V_per_m2": -0.86, "asymmetry": 0.83, "Vzz_axis": "along b (towards a neighbouring O)", "isotope": "23Na", "quadrupole_coupling_size_MHz": 2.16, "highest_NQR_line_MHz": 1.2}, "Eu": {"Vzz_1e21_V_per_m2": null}, "S1": {"Vzz_1e21_V_per_m2": 1.38, "asymmetry": 0.22, "isotope": "33S", "quadrupole_coupling_size_MHz": 2.32, "highest_NQR_line_MHz": 1.17}, "S2": {"Vzz_1e21_V_per_m2": -2.47, "asymmetry": 0.06, "isotope": "33S", "quadrupole_coupling_size_MHz": 4.15, "highest_NQR_line_MHz": 2.08}, "O1": {"Vzz_1e21_V_per_m2": 12.9, "asymmetry": 0.19, "isotope": "17O", "quadrupole_coupling_size_MHz": 8.01, "highest_NQR_line_MHz": 2.39}, "O2": {"Vzz_1e21_V_per_m2": 13.0, "asymmetry": 0.14, "isotope": "17O", "quadrupole_coupling_size_MHz": 8.02, "highest_NQR_line_MHz": 2.4}, "O3": {"Vzz_1e21_V_per_m2": 12.3, "asymmetry": 0.03, "isotope": "17O", "quadrupole_coupling_size_MHz": 7.6, "highest_NQR_line_MHz": 2.28}, "O4": {"Vzz_1e21_V_per_m2": 13.1, "asymmetry": 0.29, "isotope": "17O", "quadrupole_coupling_size_MHz": 8.12, "highest_NQR_line_MHz": 2.4}, "O5": {"Vzz_1e21_V_per_m2": 12.6, "asymmetry": 0.32, "isotope": "17O", "quadrupole_coupling_size_MHz": 7.79, "highest_NQR_line_MHz": 2.29}, "O6": {"Vzz_1e21_V_per_m2": 13.7, "asymmetry": 0.02, "isotope": "17O", "quadrupole_coupling_size_MHz": 8.46, "highest_NQR_line_MHz": 2.54}}}, "structure": {"cell": {"a": 4.73, "b": 7.016, "c": 9.519, "beta": 96.96}, "sites": [["Na", "2e", 0.1439, 0.25, 0.3359], ["Eu", "2e", 0.1502, 0.25, 0.8172], ["S", "2e", 0.6437, 0.25, 0.0734], ["S", "2e", 0.6667, 0.25, 0.5794], ["O", "2e", 0.3318, 0.25, 0.0734], ["O", "2e", 0.3653, 0.25, 0.608], ["O", "2e", 0.6776, 0.25, 0.4279], ["O", "2e", 0.6938, 0.25, 0.9205], ["O", "4f", 0.1832, 0.5826, 0.3489], ["O", "4f", 0.2252, 0.5801, 0.8557]], "relaxed_in": "r²SCAN", "starting_structure": "a guess, made by putting other elements into another crystal's structure, and relaxing or resizing it with learned potentials"}, "ground_state": {"method": "r²SCAN", "program": "dft", "energy_above_hull_meV_per_atom": 0, "magnetic_order": "ferromagnetic", "kind_of_order_is_decided_in_this_method": false}, "notes_on_the_results": {"notes": ["In 10²¹ V/m², Vzz comes out as +7.67 (asymmetry 0.28) at Eu. That isn't given as a value, since the f shell isn't half full, and this calculation can't be relied on for which of its orbitals are filled.", "Where the asymmetry is near 1, Vzz's sign and axis say little.", "The remaining notes are on the crystal's structure and ground state.", "Its Eu has a moment of about 6 μB, which marks it as trivalent, or nearly so. The real trivalent ion has no moment in its ground state, since its orbital moment, which is left out here, cancels its spin. r²SCAN also puts its one empty majority-spin 4f level at or just above the Fermi level, which closes any real gap or makes it far too narrow.", "The magnetic order is undecided, since the lowest states are too close to rank with confidence.", "A distortion to a lower symmetry shifts atoms by up to 0.04 Å, which is averaged out in the structure that is given."]}, "run_times": {"this_property": ["r²SCAN single point with electric field gradients (48 atoms, 64 k-points, spin-polarised): 3.1 min on 16 vCPUs (AMD EPYC)."]}}